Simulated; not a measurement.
{"formula": "PbSe", "space_group": "I4/mmm", "property": "refractive index and optical absorption", "method": {"name": "r²SCAN with spin–orbit coupling, by independent particles, with the shift that would give HSE06's gap without the coupling, and without excitons, local fields or phonons", "program": "dft", "known_error": "In our tests it missed 15 measured gaps of compounds of Tl, Pb or Bi by 0.4 eV on average, mostly too low, and eight refractive indices were 4% too high."}, "notes": ["Each transition is smeared by 0.1 eV, which limits how well an onset is placed.", "Local fields would lower the index and the absorption most for light polarised perpendicular to its layers. In our tests on four layered semiconductors, that index less the one within the layers was 0.2 to 0.6 too high, so a large birefringence may be half the real one, and a small one many times too small or of the wrong sign.", "The remaining notes are on the crystal's structure and ground state.", "With spin–orbit coupling a gap in r²SCAN+rVV10 is usually too narrow, so it needn't be nearer the real one than the gap without."], "caution": "The crystal's structure or ground state is in some doubt; see the notes after the results.", "structure": {"cell": {"a": 4.348, "c": 13.076}, "sites": [["Pb", "4e", 0, 0, 0.1408], ["Se", "4e", 0, 0, 0.354]], "relaxed_in": "r²SCAN+rVV10", "starting_structure": "a calculated one from the Alexandria database"}, "values": {"refractive_index_at_long_wavelengths": 3.9, "electronic_permittivity": 15.2, "refractive_index_at_589_nm": 4.83, "refractive_index_at_589_nm_by_polarisation": {"across c": 5.33, "along c": 3.75}, "birefringence_at_long_wavelengths": 0.931, "birefringence_at_589_nm": 1.584, "abbe_number": null, "onset_of_direct_absorption_at_1_per_μm_eV": 1.16, "onset_above_band_gap_eV": 0.3, "onset_of_direct_absorption_at_10_per_μm_eV": 1.37, "direct_absorption_at_589_nm_per_μm": 33, "efficiency_of_an_ideal_solar_cell_0.5_μm_thick_by_direct_absorption_percent": 21.6}, "measured": ["Measured on PbSe (cubic): electronic permittivity 22.9 (high-frequency limit).", "Measured on PbSe (NaCl type, Fm-3m): electronic permittivity 22.9 (300 K).", "Measured on PbSe (rock-salt, Fm-3m): electronic permittivity 25.2.", "Measured on PbSe (Fm-3m): refractive index 4.64 (at 826.6 nm).", "Measured on PbSe (Fm-3m): refractive index 4.59 (at 3000 nm, average of several specimens, reflection).", "Measured on PbSe (Fm-3m): refractive index 4.6 (at 3000 nm).", "Measured on PbSe (Fm-3m): refractive index 4.59 (298 K, wavelengths above 3 um).", "Measured on PbSe (Fm-3m): refractive index 4.65 (at 1240 nm).", "Measured on PbSe (rock salt, Fm-3m): refractive index 4.8 (300 K).", "Measured on PbSe (Fm-3m): refractive index 4.74 (at 10420 nm).", "Measured on PbSe (Fm-3m): refractive index 4.59 (at 3000 nm, 298 K, reflection coefficient)."], "ground_state": {"method": "r²SCAN+rVV10", "program": "dft", "energy_above_hull_meV_per_atom": 93, "magnetic_order": "none"}, "notes_on_the_results": {"notes": ["Every transition is moved up by 0.23 eV, which without the coupling would make the least direct gap 1.67 eV, as in HSE06. The coupling narrows r²SCAN's least direct gap by 0.52 eV, to 0.93 eV, which the shift makes 1.16 eV. It narrows r²SCAN's band gap by 0.14 eV, and the same change turns the 1.00 eV in HSE06 into 0.86 eV.", "Some polarisation reaches 1 per μm at 1.16 eV, and at 1.29 eV all of them do, a spread of 0.13 eV. By axis, it is first reached at 1.16 eV across c and 1.29 eV along c.", "Up to 8 eV, the mean ε₂, smoothed by 0.1 eV, has peaks of 23 at 2.7 eV and 21 at 3.4 eV.", "Light of 589 nm lies above the direct gap, so the index there is the real part of a complex one, which we haven't tested and which can change fast with the wavelength. The mean index doesn't rise from 656 nm to 486, where it is 4.84 and 4.40, so it has no Abbe number.", "Sunlight (AM1.5G) offers 52.2 mA/cm² above the band gap of 0.86 eV, of which a film 500 nm thick on a mirror, with no reflection at its front, absorbs 41.5 by direct transitions. With only the radiative loss of a perfect absorber with that gap, a film's efficiency would be 21.6%.", "Without the coupling, by the same functional and shift, absorption would reach 1 per μm at 1.67 eV, which is 0.67 eV above its band gap of 1.00 eV; at 589 nm the absorption would be 11 per μm and the index 4.78; a film's efficiency would be 14.7%.", "The remaining notes are on the crystal's structure and ground state.", "The crystal lies 93 meV per atom above another structure of this formula, a measured one (COD 9011360) in space group Fm-3m.", "Spin–orbit coupling narrows the gap in r²SCAN+rVV10 little, if at all. In our tests on such compounds of Pb, Bi or Po, that gap was typically 20 to 30% narrower than HSE06's, which may itself be too wide."]}, "run_times": {"this_property": ["r²SCAN single point, 2 runs (4 atoms): 5 s (72 k-points) and 7 s (288 k-points) on 4 vCPUs (AMD EPYC).", "r²SCAN single point with band energies, 4 runs (4 atoms, 200 k-points): from 7 s (bands at 33 k-points) to 10 s (bands at 99 k-points) on 4 vCPUs (AMD EPYC), summing to 33 s.", "HSE06 single point with band energies (4 atoms, 147 k-points, bands at 8 k-points): 16 s on 16 vCPUs (AMD EPYC).", "r²SCAN+SOC single point with band energies (4 atoms, 147 k-points, with a search for the band edges over many further k-points): 7 s on 16 vCPUs (AMD EPYC).", "r²SCAN+SOC single point with independent-particle optics (4 atoms, 432 k-points, 27,648-point k-mesh for the optics, 106 bands): 7.7 min on 16 vCPUs (AMD EPYC).", "r²SCAN single point with independent-particle optics (4 atoms, 432 k-points, 27,648-point k-mesh for the optics, 53 bands): 42 s on 16 vCPUs (AMD EPYC).", "r²SCAN single point with independent-particle optics (4 atoms, 256 k-points, 53 bands, k·p interpolation between the k-points): 25 s on 4 vCPUs (AMD EPYC).", "Together these used 2.4 vCPU-hours."]}}